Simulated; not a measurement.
{"formula": "BaCeNiS3", "space_group": "Cmcm", "property": "magnetic ground state among collinear orders", "method": {"name": "r²SCAN", "program": "dft", "known_error": "On compounds of Ce, Yb and the actinides in our tests, it told rightly whether a magnet has a net moment or is an antiferromagnet in 29 of 41, and gave moments to 30 of 43 that have no magnetic order. Its competing phases and elements may have used any of our builds. Put on one zero, their energies agreed within 0.13 meV per atom in nine of ten, but about one magnetic run in fifty ended in another state."}, "notes": ["The moments are spins alone, and a site's is that within a sphere whose radius is about 0.4 of its atom's shortest bond.", "A label such as S1 counts that element's sites, in the structure's order.", "r²SCAN leaves the 4f electron of trivalent Ce at the Fermi level, which can make an insulator a metal. A partly filled 4f shell has several states in r²SCAN, and a calculation can end in one that is up to 0.1 eV per atom above the lowest.", "r²SCAN's large moments can open a gap in a chalcogenide or pnictide of Fe, Co or Ni that is really a metal, as FeSe is, though a real gap may also be over twice as wide.", "The moment on Ce is the spin alone, without the orbital moment, which opposes the spin and is usually larger."], "caution": "Some of these results are doubtful; see the notes after them.", "structure": {"cell": {"a": 4.005, "b": 13.525, "c": 10.334}, "sites": [["Ba", "4c", 0, 0.2596, 0.25], ["Ce", "4a", 0, 0, 0], ["Ni", "4c", 0, 0.5295, 0.25], ["S", "4c", 0, 0.9382, 0.25], ["S", "8f", 0, 0.3678, 0.5739]], "relaxed_in": "r²SCAN", "starting_structure": "a calculated one from the Alexandria database"}, "values": {"magnetic_order": "ferrimagnetic", "kind_of_order_is_decided_in_this_method": true, "net_moment_μB_per_formula_unit": 0.0, "site_moments_μB": {"Ce": 0.49, "Ni": -0.47, "S1": -0.04, "S2": -0.03}, "list_of_orders": [{"order": "spins opposed in all of the Ni–Ni pairs at 7.05 Å, none of the Ce–Ce pairs at 4.00 Å and all of the Ce–Ni pairs at 3.29 Å", "energy_meV_per_magnetic_atom": 0.0}, {"order": "the ground state's order (spins opposed in none of the Ni–Ni pairs at 7.05 Å, none of the Ce–Ce pairs at 4.00 Å and all of the Ce–Ni pairs at 3.29 Å)", "energy_meV_per_magnetic_atom": 0}, {"order": "spins opposed in all of the Ce–Ce pairs at 4.00 Å (0.2 μB on Ce and no moment on Ni)", "energy_meV_per_magnetic_atom": 8.8}]}, "ground_state": {"method": "r²SCAN", "program": "dft", "energy_above_hull_meV_per_atom": 20}, "notes_on_the_results": {"notes": ["By their coarse meshes of k-points, the list's energies can be several meV off.", "Spins are opposed in all of the Ce–Ni pairs at 3.29 Å and in none of the Ce–Ce pairs at 4.00 Å.", "This is the lowest state found from 12 collinear starts. The list's distances and energies, per Ce or Ni atom, are from rougher runs with fewer k-points, on the structure relaxed from parallel spins. Some spins of a parallel start turned over by themselves, so there is no relaxed parallel state to compare with. The list leaves out the state without moments, which lies at +9.0."]}}